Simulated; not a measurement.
{"material": "amorphous Fe₃₉Co₃₁B₂₀Ta₁₀", "nominal_atomic_percent": {"B": 20.0, "Co": 31.0, "Fe": 39.0, "Ta": 10.0}, "how_its_cells_were_made": "The learned potential PET-OMat-S 1.0 cooled 4 melts of about 100 atoms (starting temperature 3500 to 3700 K) at 95 to 100 K/ps, with its pressure corrected to DFT's, to 45% of their starting temperature, and then to 300 K in a few ps. VASP, in r²SCAN at one k-point, with collinear spin from a ferromagnetic start, then relaxed each glass's atoms and volume at 0 K. So fast a quench leaves more disorder than a real glass has, and the composition may really crystallise or unmix.", "cell": "Number 2 of 4. One cell's values scatter about the glass's.", "atoms_in_the_cell": {"B": 20, "Co": 32, "Fe": 40, "Ta": 10}, "structure": {"method": "A learned potential's quench, relaxed in r²SCAN by VASP.", "cubic_cell_side_angstrom": 10.354, "positions_angstrom": {"B": [[5.17, 7.33, 9.69], [4.06, 2.98, 6.88], [4.71, 0.15, 8.17], [8.02, 7.4, 1.39], [5.29, 1.67, 7.25], [1.25, 2.59, 5.46], [3.04, 5.25, 4.49], [5.8, 4.09, 1.75], [8.08, 6.28, 4.21], [2.04, 6.52, 9.7], [9.02, 2.48, 9.78], [5.65, 9.8, 1.02], [0.95, 3.81, 1.96], [5.22, 5.77, 1.94], [7.08, 5.49, 7.69], [0.36, 6.32, 0.34], [4.18, 4.53, 0.9], [7.69, 9.67, 9.07], [0.38, 9.99, 6.13], [6.48, 1.1, 4.44]], "Co": [[8.94, 5.71, 6.68], [5.5, 2.84, 5.48], [8.92, 2.02, 7.8], [8.18, 8.1, 3.19], [7.52, 9.79, 5.12], [4.07, 4.91, 6.38], [7.15, 1.38, 6.48], [8.88, 4.52, 4.48], [8.55, 1.48, 1.16], [2.77, 2.67, 0.51], [3.8, 8.9, 6.96], [9.78, 4.13, 0.57], [3.82, 6.45, 0.53], [5.57, 8.09, 5.47], [8.38, 4.25, 8.76], [0.66, 1.32, 7.08], [3.08, 3.24, 4.92], [1.66, 2.35, 3.16], [10.17, 7.75, 7.04], [2.15, 3.2, 7.26], [1.53, 8.91, 3.04], [6.2, 6.79, 3.67], [5.19, 2.98, 0.07], [1.71, 4.86, 0.41], [0.52, 3.13, 9.0], [4.18, 2.87, 2.34], [0.6, 1.98, 0.78], [1.3, 9.5, 7.87], [4.01, 2.1, 8.65], [9.8, 9.34, 4.54], [0.5, 7.92, 9.47], [3.59, 6.96, 5.53]], "Fe": [[10.17, 3.65, 6.73], [0.8, 4.29, 4.12], [0.12, 0.38, 2.46], [7.51, 5.4, 2.25], [7.51, 3.43, 0.65], [7.74, 3.63, 6.39], [6.05, 1.35, 1.79], [2.72, 4.82, 2.49], [6.5, 9.3, 7.32], [2.86, 0.56, 2.27], [1.54, 9.84, 0.57], [10.1, 5.78, 2.43], [9.9, 8.35, 1.3], [8.9, 9.9, 7.14], [7.69, 9.53, 0.9], [2.3, 7.07, 7.72], [5.35, 6.81, 7.64], [1.62, 8.39, 5.64], [9.99, 6.94, 4.65], [8.12, 0.41, 3.08], [1.99, 1.11, 9.1], [7.86, 7.64, 5.87], [3.82, 8.88, 1.53], [4.18, 0.63, 0.11], [5.8, 3.82, 7.84], [1.74, 6.74, 3.8], [8.75, 6.13, 0.14], [6.03, 7.64, 1.27], [0.21, 5.56, 8.64], [6.43, 5.49, 5.6], [5.2, 0.13, 5.8], [4.94, 4.66, 3.8], [3.05, 0.87, 6.6], [3.43, 9.3, 4.39], [4.28, 1.38, 4.02], [3.98, 7.08, 3.1], [5.72, 9.21, 9.51], [1.84, 7.34, 1.36], [1.62, 0.54, 4.63], [9.53, 2.98, 2.68]], "Ta": [[3.19, 8.67, 9.37], [7.08, 3.09, 3.49], [9.41, 1.65, 5.05], [7.99, 7.47, 8.64], [9.73, 0.19, 9.56], [5.79, 9.46, 3.27], [6.19, 5.35, 10.0], [6.79, 1.41, 9.17], [1.41, 5.51, 6.21], [3.39, 4.63, 8.9]]}}, "density": {"method": "The volume that VASP's r²SCAN gave after the learned potential's quench.", "known_error": "Against 31 measured amorphous metals it was 3% high on average, and its root-mean-square error in a change was 9%.", "g_per_cm3": 9.19}}